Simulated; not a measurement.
{"formula": "HNO3", "space_group": "P2_1/c", "property": "spin–orbit splittings at the band edges", "method": {"name": "r²SCAN with spin–orbit coupling", "program": "dft", "known_error": "In our tests on 11 semiconductors with no atom heavier than tellurium, r²SCAN's split-off energies were typically 5% under the measured ones (in Carrier and Wei, arXiv:cond-mat/0403409), while its gaps are usually too narrow, and its spin splittings have had only one test against measurement (Sakano et al., arXiv:1205.3005)."}, "notes": ["The bands, and so the gap, were made self-consistent with spin–orbit coupling, with no atom moved.", "The crystal has an inversion, which with time reversal keeps every level twofold, so no band's spins are split.", "Coordinates of k are in the reciprocal axes of the conventional cell.", "The remaining notes are on the crystal's structure and ground state.", "In a crystal of molecules, the gap in r²SCAN+rVV10 was typically 35 to 45% narrower than by G₀W₀ in our tests."], "values": {"r²SCAN_gap_without_the_coupling_eV": 4.43, "r²SCAN_gap_with_the_coupling_eV": 4.43, "valence_top_at": "near k = (0.42, 0, −0.08)", "conduction_bottom_at": "Γ", "valence_spin_splitting_meV": 0, "valence_spin_splitting_coefficient_α_eV_Å": 0, "conduction_spin_splitting_meV": 0, "conduction_spin_splitting_coefficient_α_eV_Å": 0}, "structure": {"cell": {"a": 7.28, "b": 8.362, "c": 7.884, "beta": 122.47}, "sites": [["N", "4e", 0.0152, 0.2362, 0.2364], ["N", "4e", 0.4845, 0.0758, 0.7232], ["H", "4e", 0.0239, 0.039, 0.7524], ["H", "4e", 0.4934, 0.1997, 0.2179], ["O", "4e", 0.0851, 0.1174, 0.1988], ["O", "4e", 0.0949, 0.1243, 0.7168], ["O", "4e", 0.1135, 0.7396, 0.212], ["O", "4e", 0.3898, 0.583, 0.5972], ["O", "4e", 0.4041, 0.5455, 0.1228], ["O", "4e", 0.4208, 0.2122, 0.616]], "relaxed_in": "r²SCAN+rVV10", "starting_structure": "a calculated one from the Materials Project"}, "ground_state": {"method": "r²SCAN+rVV10", "program": "dft", "energy_above_hull_meV_per_atom": 0, "magnetic_order": "none"}, "notes_on_the_results": {"notes": ["Without the coupling, neither edge is a threefold level that lies clear of the other bands, so no split-off energy is given."]}, "run_times": {"this_property": ["r²SCAN single point (40 atoms, 24 k-points): 13 s on 4 vCPUs (AMD EPYC).", "r²SCAN single point (40 atoms, 90 k-points): 9 s on 16 vCPUs (AMD EPYC).", "r²SCAN single point with band energies, 2 runs (40 atoms, 24 k-points): 8 s (bands at 24 k-points) and 14 s (bands at 70 k-points) on 16 vCPUs (AMD EPYC).", "r²SCAN+SOC single point with band energies (40 atoms, 24 k-points, with a search for the band edges over many further k-points): 17 s on 16 vCPUs (AMD EPYC).", "Together these used 14 vCPU-minutes."]}}